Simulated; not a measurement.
{"formula": "Sn6Te3Se2S", "space_group": "C2/m", "property": "plasma frequency and Fermi velocity", "method": {"name": "r²SCAN+rVV10", "program": "The DFT code and BoltzTraP2 26.3.1", "known_error": "In our tests on 28 metals, its plasma frequencies missed the measured ones by 13% in the median and were mostly too high, most of all in the magnets Fe and FeSn, at 1.7 and 2.6 times the measured."}, "notes": ["The remaining notes are on the crystal's structure and ground state.", "The ground state's two gaps alone don't show whether spin–orbit coupling has inverted the bands."], "caution": "Some of these results are doubtful; see the notes after them.", "values": {"plasma_frequency_eV": null, "rms_fermi_velocity_1e5_m_per_s": null, "resistivity_times_mean_free_path_1e-16_ohm_m2": null}, "structure": {"cell": {"a": 7.511, "b": 13.012, "c": 7.471, "beta": 109.6}, "sites": [["Sn", "4i", 0.25, 0, 0.7309], ["Sn", "8j", 0.2399, 0.3365, 0.7296], ["Te", "2a", 0, 0, 0], ["Te", "4g", 0, 0.3307, 0], ["Se", "4h", 0, 0.1659, 0.5], ["S", "2d", 0, 0.5, 0.5]], "relaxed_in": "r²SCAN+rVV10", "starting_structure": "a calculated one from the Alexandria database"}, "ground_state": {"method": "r²SCAN+rVV10", "program": "dft", "energy_above_hull_meV_per_atom": 42, "magnetic_order": "none"}, "notes_on_the_results": {"notes": ["BoltzTraP2 interpolated the bands from 11034 irreducible k-points. The sums over the Fermi surface are at 300 K, without spin–orbit coupling. The plasma frequency is Drude's, unscreened. All electrons are taken to have one mean free path λ, which isn't calculated. Correlations that make electrons heavier are left out. The figures below failed a check, so they are only a guide, and aren't given as values.", "The plasma frequency is 0.41 eV at 7° from the normal to the ab plane and 0.40 across that direction, with a root mean square of 0.40. The root-mean-square velocity is 5.12 × 10⁵ m/s. On their own k-mesh, these sums have 0.007 states per eV and atom at the Fermi level.", "The resistivity times λ is 1500 × 10⁻¹⁶ Ω m² at 3° from the normal to the ab plane, 1700 at 3° from a and 1800 along b, with a harmonic mean of 1700. A product of over 999 isn't given as a value, since it is only rough, and the k-mesh's noise can make it far too low.", "With under 0.02 states per eV and atom at the Fermi level the sums are unsure, since the k-meshes may miss or misjudge such small pockets of carriers.", "These figures aren't settled: between the two densest k-meshes that were used, the lowest, the middle and the highest plasma frequency differ by 0.04, 0.05 and 0.02 eV, and their root mean square by 10%.", "The remaining notes are on the crystal's structure and ground state.", "The ground state's bands, in r²SCAN+rVV10, touch or overlap only slightly, and that functional can close a real gap."]}, "run_times": {"this_property": ["r²SCAN+rVV10 single point with band energies, 17 runs (12 atoms, 80 k-points): from 14 s (bands at 320 k-points) to 2.2 min (bands at 1,839 k-points) on 16 vCPUs (AMD EPYC), summing to 18 min.", "BoltzTraP2, band interpolation and Boltzmann transport, 4 runs (12 atoms): from 2 s (3 bands, 76 irreducible k-points) to 7 s (4 bands, 1,241 irreducible k-points) on 4 vCPUs (Intel Xeon), summing to 15 s.", "BoltzTraP2, band interpolation and Boltzmann transport, 2 runs (12 atoms, 4 bands): 38 s (3,757 irreducible k-points) and 6.7 min (11,034 irreducible k-points) on 32 vCPUs (AMD EPYC).", "Together these used 8.8 vCPU-hours."]}}